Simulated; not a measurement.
{"formula": "Hf2Cr4Ge3C3", "space_group": "C2/c", "property": "plasma frequency and Fermi velocity", "method": {"name": "r²SCAN", "program": "The DFT code and BoltzTraP2 26.3.1", "known_error": "In our tests on 28 metals, its plasma frequencies missed the measured ones by 13% in the median and were mostly too high, most of all in the magnets Fe and FeSn, at 1.7 and 2.6 times the measured."}, "notes": ["BoltzTraP2 interpolated the bands from 1469 irreducible k-points. The sums over the Fermi surface are at 300 K, without spin–orbit coupling. The plasma frequency is Drude's, unscreened. All electrons are taken to have one mean free path λ, which isn't calculated. Correlations that make electrons heavier are left out.", "These are the figures of the magnetic order that is given, and can change much with that order.", "The remaining notes are on the crystal's structure and ground state.", "r²SCAN puts the magnetic metals Cr, Fe and Co too low in energy beside many of their compounds, so one that has been made can seem unstable, most of all where that element is among its competing phases.", "r²SCAN can give a metal moments that are too large, or that the real one lacks, and can choose the wrong order."], "values": {"plasma_frequency_eV": 2.28, "rms_fermi_velocity_1e5_m_per_s": 2.29, "resistivity_times_mean_free_path_1e-16_ohm_m2": 23.6, "lowest_plasma_frequency_eV": 1.73, "highest_plasma_frequency_eV": 2.64, "resistivity_times_mean_free_path_along_best_axis_1e-16_ohm_m2": 18.8, "resistivity_times_mean_free_path_along_worst_axis_1e-16_ohm_m2": 35.9}, "structure": {"cell": {"a": 9.219, "b": 5.32, "c": 12.874, "beta": 103.79}, "sites": [["Hf", "8f", 0.0464, 0.0818, 0.8933], ["Cr", "8f", 0.1107, 0.4141, 0.0819], ["Cr", "8f", 0.2239, 0.4181, 0.4181], ["Ge", "4e", 0, 0.5113, 0.25], ["Ge", "8f", 0.2028, 0.1187, 0.2498], ["C", "4c", 0.25, 0.25, 0], ["C", "8f", 0.0854, 0.2561, 0.5]], "relaxed_in": "r²SCAN", "starting_structure": "a calculated one from the Open Quantum Materials Database"}, "ground_state": {"method": "r²SCAN", "program": "dft", "energy_above_hull_meV_per_atom": 47, "magnetic_order": "antiferromagnetic"}, "notes_on_the_results": {"notes": ["The plasma frequency is 2.64 eV at 5° from a, 2.38 along b and 1.73 at 5° from the normal to the ab plane, with a root mean square of 2.28. On their own k-mesh, these sums have 0.49 states per eV and atom at the Fermi level.", "The resistivity times λ is 18.8 × 10⁻¹⁶ Ω m² at 4° from a, 21.6 along b and 35.9 at 4° from the normal to the ab plane, with a harmonic mean of 23.6."]}, "run_times": {"this_property": ["r²SCAN single point with band energies, 10 runs (24 atoms, 288 k-points, spin-polarised): from 1.9 min (bands at 69 k-points) to 7.6 min (bands at 490 k-points) on 16 vCPUs, summing to 44 min.", "BoltzTraP2, band interpolation and Boltzmann transport, 4 runs (24 atoms, 14 bands): from 4 s (69 irreducible k-points) to 11 s (1,469 irreducible k-points) on 4 vCPUs (Intel Xeon), summing to 24 s.", "Together these used 12 vCPU-hours."]}}